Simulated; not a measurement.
{"formula": "Li2YNpCl8", "space_group": "P2/m", "property": "band gap", "method": {"name": "HSE06, without phonons or spin–orbit coupling", "program": "dft", "known_error": "We have no test on such magnets, and in our tests on four magnetic dioxides of actinides HSE06 missed the measured gap by 0.3 eV on average."}, "notes": ["Spin–orbit coupling, which is left out, splits a partly filled f shell, and may change this gap markedly.", "Coordinates of k are in the reciprocal axes of the conventional cell.", "The remaining notes are on the crystal's structure and ground state.", "A partly filled 5f shell has several states in r²SCAN, and a calculation can end in one that is up to 0.1 eV per atom above the lowest, with another gap and another ranking of the magnetic orders.", "The ground state's moments on neptunium are the spins alone, without the orbital moments that spin–orbit coupling brings. The real moments on neptunium, and their order, may be quite different, or they may vanish.", "r²SCAN puts the filled 5f levels of neptunium too high and the empty ones too low, so the real gap may be much wider than r²SCAN's, as it was by 1.5 to 2 eV in our tests of three dioxides.", "r²SCAN+rVV10 can choose the wrong magnetic order, or give one to a crystal that really has none."], "caution": "The crystal's structure or ground state is in some doubt; see the notes after the results.", "values": {"band_gap_eV": 3.17, "gap_type": "direct", "valence_top_at": "Γ", "conduction_bottom_at": "Γ", "least_direct_gap_eV": 3.17, "band_gap_with_spin_orbit_eV": null}, "structure": {"cell": {"a": 5.999, "b": 8.078, "c": 6.219, "beta": 91.26}, "sites": [["Li", "2i", 0, 0.244, 0], ["Y", "1g", 0.5, 0, 0.5], ["Np", "1h", 0.5, 0.5, 0.5], ["Cl", "2m", 0.2258, 0, 0.1691], ["Cl", "2n", 0.2193, 0.5, 0.1563], ["Cl", "4o", 0.2614, 0.2409, 0.6718]], "relaxed_in": "r²SCAN+rVV10", "starting_structure": "a calculated one from the Alexandria database"}, "ground_state": {"method": "r²SCAN+rVV10", "program": "dft", "energy_above_hull_meV_per_atom": 76, "band_gap_eV": 1.8, "band_gap_with_spin_orbit_eV": 1.6, "magnetic_order": "ferromagnetic", "kind_of_order_is_decided_in_this_method": false}, "notes_on_the_results": {"notes": ["Both edges belong to the majority spin.", "The valence bands are as high at the zone-boundary point k = (0, 0.5, 0), to within 0.01 eV.", "HSE06 with spin–orbit coupling isn't set up here for magnets. The change that the coupling makes in r²SCAN+rVV10 would leave a gap of 2.98 eV, but what it does to this partly filled shell there needn't hold in HSE06.", "The remaining notes are on the crystal's structure and ground state.", "The magnetic order is undecided, since the lowest states are too close to rank with confidence.", "The magnetic order is in doubt, since the runs that ranked the orders may have filled the orbitals differently.", "A run with spin–orbit coupling can settle in several states, so it was started both afresh and from the saved density of a run without the coupling. The start from the density gives the values with the coupling, since it ended 47 meV per Np atom below the fresh start, which had a gap of 1.63 eV. The run without the coupling on the same k-mesh was started from the saved density too, since a fresh one doesn't reliably find the ground state. These starts can't rule out a still lower state. Each run that read the density was on the DFT code, and its time includes a repeat of the run that saved it."]}, "run_times": {"this_property": ["HSE06 single point with band energies, 2 runs (12 atoms, 24 k-points, bands at 6 k-points, spin-polarised): 3.4 to 4.7 min each on 16 vCPUs (Intel Xeon).", "PBEsol+U single point, 2 runs (12 atoms, 8 k-points, spin-polarised): 7 to 51 s each on 4 vCPUs (Intel Xeon).", "PBEsol+U search for the lowest filling of the orbitals (12 atoms, 8 k-points, spin-polarised, light settings): 50 s on 4 vCPUs (Intel Xeon).", "Together these used 2.3 vCPU-hours."]}}